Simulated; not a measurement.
{"formula": "La3BO3N2", "space_group": "Pnma", "property": "point defect", "of": {"defect": "La vacancy", "site": ["La", "4c", 0.1275, 0.25, 0.7253]}, "method": {"name": "r²SCAN supercell at one k-point, searched from several starting structures in PBEsol, corrected for its size, and set against HSE06's band edges", "program": "VASP 6.6.1, with our DFT code for the band edges and the permittivity, and pydefect 0.10.1 for the correction", "known_error": "This sort of defect wasn't checked systematically, but donors' levels deeper than 0.1 eV were 0.4 eV from measured ones on average, and anion vacancies' 0.6 eV, and localised holes were up to 0.8 eV too deep; formation energies were 0.5 eV off for Schottky and Frenkel pairs, nearly all in halides, and a like calculation of neutral oxygen vacancies was 0.8 eV off."}, "notes": ["At a charge of −1 or above, the vacancy's holes can bond the anions around it in many ways. So further starting structures brought those anions together, or moved one towards the empty site. The most promising new structures, if any, were also relaxed in r²SCAN, and count where it finds them clearly lower. A still lower one isn't ruled out. Much of the conduction-band bottom lies on La, whose 4f levels r²SCAN misplaces, so the defect's levels are less sure than usual.", "N₂ and O₂ are taken as no richer than at 1000 K and 1 bar, and all else is at 0 K.", "Only the nearest neighbours are listed, so longer bonds may be left out.", "The remaining notes are on the crystal's structure and ground state.", "The gap in r²SCAN is typically 20 to 30% too narrow, by our tests."], "caution": "Some of these results are doubtful; see the notes after them.", "structure": {"cell": {"a": 12.721, "b": 3.706, "c": 11.029}, "sites": [["La", "4c", 0.1146, 0.25, 0.1101], ["La", "4c", 0.1275, 0.25, 0.7253], ["La", "4c", 0.3844, 0.25, 0.9172], ["B", "4c", 0.2902, 0.25, 0.4181], ["O", "4c", 0.4032, 0.25, 0.4211], ["O", "4c", 0.4464, 0.25, 0.7102], ["O", "4c", 0.4668, 0.25, 0.1102], ["N", "4c", 0.2329, 0.25, 0.5319], ["N", "4c", 0.2384, 0.25, 0.3002]], "relaxed_in": "r²SCAN", "starting_structure": "a calculated one from the Materials Project"}, "values": {"host_band_gap_eV": 2.15, "stable_charges": [3, -2, -3], "transition_levels": [{"charges": "+3/-2", "above_valence_band_eV": 0.93, "below_conduction_band_eV": 1.22}, {"charges": "-2/-3", "above_valence_band_eV": 1.09, "below_conduction_band_eV": 1.06, "kind": "hole localised at the defect"}], "formation_energy_with_fermi_level_at_valence_band_top_eV": {"+3": 3.55, "+2": 4.87, "+1": 6.15, "-1": 7.63, "-2": 8.18, "-3": 9.27}, "formation_energy_with_fermi_level_in_mid_gap_eV": 6.03, "growth_for_these_energies": {"favours_the_defect": "most", "chemical_potentials_from_elements_at_0_K_eV": {"La": -2.47}, "in_equilibrium_with": ["the phases into which the crystal would decompose, in its place", "N₂ gas at 1000 K and 1 bar", "solid BN from the Materials Project", "solid La₆BO₆N₃ from the Materials Project", "solid La₂O₃ from the Materials Project"]}, "opposite_growth": {"chemical_potentials_from_elements_at_0_K_eV": {"La": -1.26}, "in_equilibrium_with": ["the phases into which the crystal would decompose, in its place", "solid BN from the Materials Project", "solid LaBN₂ from the Materials Project", "solid LaB₆ from the Materials Project"], "adds_to_formation_energy_eV": 1.21}, "unpaired_electrons": {"+3": 0, "-2": 1, "-3": 0}, "capture_of_a_carrier": {"charge_before": -2, "captures": "electron", "zero_phonon_line_eV": 1.06, "relaxation_energy_eV": 0.84, "mean_phonon_energy_meV": 69, "huang_rhys_factor": 12.1, "classical_barrier_to_nonradiative_capture_eV": 0.01, "emission_peak_if_radiative_eV": null, "emission_width_at_300_K_eV": null}}, "ground_state": {"method": "r²SCAN", "program": "our DFT code", "energy_above_hull_meV_per_atom": 7, "magnetic_order": "none"}, "notes_on_the_results": {"notes": ["Charges from +3 to −3 were calculated, in a supercell of 108 atoms whose images lie 11.0 Å apart. There, at one mean-value k-point, away from Γ, VASP relaxed 40 defect structures with PBEsol, and then, with r²SCAN, the best at each charge that the defect held. A relaxation stops, often at its first step in the second functional, once it is predicted to gain under 4 meV more in the first or 8 meV in the second, and that gain is counted. One that runs out of steps may have up to 50 meV left. The size correction (after Kumagai and Oba) uses a static permittivity of 23 to 28 by axis. Of three sites it is on the one that is lowest at a charge of −3, by 0.50 and 0.84 eV in PBEsol. Its other charges were started only there, and on another site its levels may differ.", "Aligned by the mean electrostatic potential, HSE06's valence-band top lies 0.52 eV below r²SCAN's, and its conduction-band bottom 0.13 eV above r²SCAN's, whose gap is 1.50 eV with the supercell's settings. Unless it is said below, a deep level stays put while those edges move, so its depth changes by that edge's shift.", "The level (+3/−2) takes more than one electron at once (negative U), and there the charge +2 lies 0.39 eV higher, +1 lies 0.75 eV higher, 0 lies 1.02 eV higher and −1 lies 0.38 eV higher. At the level (−2/−3) the hole is localised on a pair of N that were 2.54 Å apart. Its energy is taken from the orbital that it empties, in the distorted cell with that orbital filled, since r²SCAN would spread it out, and moves with the valence-band top from r²SCAN to HSE06.", "At a charge of −3, its 5 nearest O (at first 2.41 to 2.87 Å away) move by 0.1 to 0.3 Å outwards, and its 3 nearest N (at first 2.52 to 2.65 Å away) move about 0.2 Å outwards. At a charge of +3, one N atom nearby moves 1.9 Å towards the site, and then has 1 N at 1.12 Å, while one other N atom moves 1.2 Å towards the site. At a charge of −2 the defect has the localised hole. It is shared by two N, which close from 2.54 to 2.38 Å and hold 42% and 27% of its orbital.", "At a charge of −1 it or the atoms near it can rearrange, but the best such structure that was found misses being stable by 0.38 eV where it comes nearest: its 5 nearest O (at first 2.41 to 2.87 Å away) move by up to 0.3 Å outwards, and its 3 nearest N (at first 2.52 to 2.65 Å away) move about 0.3 Å outwards.", "These energies put the crystal 7 meV per atom above its competing phases of other formulas, which is within the functional's error, so it is taken as level with them, which narrows the chemical potentials' range or fixes them.", "At a charge of −2 the defect can capture an electron from the conduction-band bottom, which frees 1.06 eV. The atoms then move, by 2.3 amu^½ Å in mass-weighted distance, and give 0.84 eV to phonons, so the emission peaks at 0.22 eV. Of that relaxation, 0.25 eV is the correction for the cell's size, mostly for the ions' polarisation beyond it. The motion and its forces are only those within the cell. By the forces that set off that motion, the phonons' mean energy is 69 meV, and so the Huang–Rhys factor is 12. That makes the band 0.57 eV wide at half its height in the cold, and 0.61 eV at 300 K. The two states' parabolas cross 0.01 eV up, which is the classical barrier to capture without light. Any error in HSE06's gap passes into these energies. Stiff modes rule the phonons' mean energy, so the Huang–Rhys factor is a lower bound. By these energies so much of what the capture frees goes to phonons that it would hardly give light, so its peak and width are only for information. In our tests in GaN, this method's emission peaks were 0.15 to 0.9 eV too low.", "By this method a hole also traps itself in the perfect crystal, by 0.38 eV, so no more than the rest of its depth binds it to the defect.", "With the Fermi level at the valence-band top, the formation energy is 7.35 eV at a charge of 0. By these runs that charge is never stable."]}, "run_times": {"this_property": ["Our DFT code, r²SCAN single point (36 atoms, 20 k-points): 28 s on 4 vCPUs (AMD EPYC).", "Our DFT code, HSE06 single point (36 atoms, 32 k-points): 4.6 min on 32 vCPUs (AMD EPYC).", "Our DFT code, r²SCAN single point with band energies (36 atoms, 48 k-points, bands at 4 k-points): 15 s on 16 vCPUs (AMD EPYC).", "Our DFT code, r²SCAN DFPT Γ-point phonons, permittivity and Born charges with their ground state (36 atoms, 60 k-points, further k-points of its own for the field's response): 5.7 min on 16 vCPUs (AMD EPYC).", "pydefect, finite-size charge corrections, 57 runs: 1 to 15 s each on 4 vCPUs, summing to 3.2 min.", "Its runs, timed or not, include those on the perfect crystal, and any on an element, but not those behind its hull of competing phases."]}}